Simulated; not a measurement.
{"formula": "MgCo2Si", "space_group": "P4/mmm", "property": "magnetic moments under pressure", "method": {"name": "r²SCAN, from cells of slightly less and more volume with the shape and atoms relaxed, at 0 K", "program": "dft", "known_error": "In our tests of r²SCAN on three strongly magnetic metals, the net moment's fall with pressure was within 12% of the measured one in two of them, but three times too small in YFe₂, and in 29 crystals whose d ln m/d ln V was 1 or more, another meta-GGA found no magnetic order in half, and typically differed by a factor of two in the rest."}, "notes": ["The remaining notes are on the crystal's structure and ground state.", "r²SCAN puts the magnetic metals Cr, Fe and Co too low in energy beside many of their compounds, so one that has been made can seem unstable, most of all where that element is among its competing phases.", "r²SCAN can give a metal moments that are too large, or that the real one lacks, and can choose the wrong order."], "values": {"log_moment_slope_with_log_volume": 3.32, "hydrostatic_bulk_modulus_GPa": 136}, "structure": {"cell": {"a": 2.782, "c": 6.083}, "sites": [["Mg", "1a", 0, 0, 0], ["Co", "2h", 0.5, 0.5, 0.288], ["Si", "1b", 0, 0, 0.5]], "relaxed_in": "r²SCAN", "starting_structure": "a calculated one from the Alexandria database"}, "ground_state": {"method": "r²SCAN", "program": "dft", "energy_above_hull_meV_per_atom": 60, "magnetic_order": "antiferromagnetic"}, "notes_on_the_results": {"notes": ["With 2% less and more volume (steps of 0.02 in ln V), and the shape and atoms relaxed, in the same magnetic order, the pressure changes by +2.87 and −2.55 GPa, which is a bulk modulus of 136 GPa. Each 1% of volume changes a by 0.22% and c by 0.56%.", "The integral of the spin density's size, which is 0.37 μB per atom, changes by −6.68% when squeezed and by +6.60% when stretched, so d ln m/d ln V is 3.32."]}, "run_times": {"this_property": ["r²SCAN relaxation in a fixed cell, 7 runs (8 atoms, 968 k-points, spin-polarised): from 9 s (1 step) to 13 s (3 steps) on 16 vCPUs (AMD EPYC), summing to 72 s."]}}